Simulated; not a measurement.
{"formula": "Sr2Ir4GeSb3", "space_group": "P-4m2", "property": "optical response and colour of a metal", "method": {"name": "r²SCAN", "program": "dft", "known_error": "In our tests on 21 metals, its reflectance near 633 nm missed the measured one by 4 percentage points in the median, but by 19 to 28 in copper, TiN and AuAl₂, and in an earlier test by 38 in VN."}, "notes": ["The spectrum is that of independent particles, without local fields or spin–orbit coupling. The free electrons' damping isn't calculated, but taken as 0.1 eV. The transitions between bands are smeared by 0.1 eV, and their lifetimes, which would smooth peaks and dips, are left out.", "A reflectance is a flat surface's at normal incidence, and the colour is that of its mirror reflection in daylight. They and ε are means over polarisations. The film is free-standing and has that mean ε, and the sunlight is AM1.5G. The sphere is far smaller than the wavelength, and a value for a range is a mean over photon energy.", "The lowest plasmon is taken as the first energy at which ε₁ rises through zero with an ε₂ under 2, or under 5 if that zero is sharp. The strongest peak of energy loss can lie far higher. Over 8 eV ε₁ often grazes zero, so the plasmon can be many eV wide, and another zero could have counted. Its energy hasn't been tested against measurement."], "structure": {"cell": {"a": 4.439, "c": 10.755}, "sites": [["Sr", "2g", 0, 0.5, 0.2577], ["Ir", "1a", 0, 0, 0], ["Ir", "1b", 0.5, 0.5, 0], ["Ir", "2g", 0, 0.5, 0.6208], ["Ge", "1c", 0.5, 0.5, 0.5], ["Sb", "1d", 0, 0, 0.5], ["Sb", "2g", 0, 0.5, 0.8635]], "relaxed_in": "r²SCAN", "starting_structure": "a calculated one from the Alexandria database"}, "values": {"unscreened_plasma_energy_of_free_electrons_eV": 3.54, "least_unscreened_plasma_energy_over_polarisations_eV": 1.59, "polarisation_of_plasmon_and_onset": "across c", "lowest_plasmon_eV": 16.52, "interband_onset_eV": null, "reflectance_percent": {"450 nm": 41, "550 nm": 45, "633 nm": 52, "650 nm": 53}, "permittivity_at_633_nm": {"ε1": -2.9, "ε2": 11}, "interband_ε2": {"0.5 eV": 47, "0.75 eV": 53, "1 eV": 36, "1.25 eV": 32, "1.5 eV": 19, "2 eV": 11, "3 eV": 7.1, "5 eV": 6.5}, "plasmonic_quality_−ε1/ε2_at_633_nm": 0.26, "colour_CIELAB": {"L*": 74, "a*": 1, "b*": 6, "C*": 6}, "sunlight_absorbed_by_an_opaque_piece_percent": 44, "daylight_through_a_10_nm_film_percent": 38, "width_of_hyperbolic_range_eV": 0.0, "absorption_of_a_small_sphere_in_water_um2_per_um3": {"400 to 700 nm": 25, "700 to 1350 nm": 6.1}, "mean_interband_ε2_from_800_to_2500_nm": 38}, "ground_state": {"method": "r²SCAN", "program": "dft", "energy_above_hull_meV_per_atom": 44, "magnetic_order": "none"}, "notes_on_the_results": {"notes": ["The free electrons' plasma energy is 3.54 eV (4.2 across c and 1.6 along c). The plasmon is given for light polarised across c, where the crystal conducts best. That polarisation's ε₁ first rises through zero at 2.10 eV, but with an ε₂ of 12 that is too damped to count as a plasmon. The lowest zero that is sharp, or has little loss, is the plasmon at 16.52 eV.", "Up to 8 eV, the mean ε₂ of the transitions between bands has a local peak of 8.5 at 6.2 eV. For light polarised across c, the ε₂ of the transitions between bands is already over 1 at 0.3 eV, the lowest energy that is looked at, so no onset is given. A clear window, in which it stays under 1 just above the plasmon, is looked for only where the plasmon lies under 5 eV.", "At 633 nm, by axis, ε is −0.98 + 12i across c and −6.8 + 9.5i along c. Depending on the polarisation, it reflects 47% across c and 60% along c, a contrast of 13 points.", "Between 0.5 and 5 eV, a small sphere of it in water absorbs with its most prominent peak at 2.96 eV, where its cross-section for each volume is 34 μm² per μm³ and ε is −0.01 + 7.1i for the polarisation that absorbs most. By 5 eV that cross-section has risen further, to 44. The sphere's plasmon needs ε₁ near −3.5 and a small ε₂.", "From 6.90 eV to 8 eV, the highest that is looked at, ε₁ is negative for one polarisation and positive for another, and that is the widest of several such stretches. But to count as hyperbolic it has to be larger in size than ε₂ in both, and no such range is 0.05 eV wide. Within that stretch it comes nearest at 7.99 eV, where ε is −0.72 + 6.6i across c and 1.4 + 7.3i along c."]}, "run_times": {"this_property": ["r²SCAN single point with independent-particle optics (10 atoms, 294 k-points, 147-point k-mesh for the optics, 167 bands, k·p interpolation between the k-points): 1.9 min on 4 vCPUs (AMD EPYC)."]}}